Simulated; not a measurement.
{"series": "cyclo[CH(SiCl2)CHCHCHCH]* → cyclo[CH(SiCl)CHCHCHCH]* + Cl*, on the clean faces of conductors", "what_changes": "the face", "about": "These values are gathered from the members' own records, and the series may have further members that aren't given here. A pair of members is compared in the methods that have both. The methods disagree on it if two put it in opposite orders, each by more than any stated margin, and it's otherwise too close to tell if one is within that margin. Signs are counted likewise. A percentage is null where the mean size is within the margin. Agreement between methods doesn't show that they're right.", "quantities": [{"quantity": "the reaction's energy, in eV", "methods_and_checks": ["Plane-wave PAW DFT. rev-vdW-DF2 made the structures and vibrations, from starts that learned potentials proposed, and r²SCAN+rVV10, optB88-vdW and RPBE are single points on those structures. optB88-vdW is close kin to rev-vdW-DF2, so their agreement shows little, and RPBE has no dispersion, so it binds large fragments too weakly. A star marks what is adsorbed. Each fragment is alone in its cell on a clean face, where a film that grows is crowded and rough. Energies are electronic, with no zero-point energy unless they say so. Against 9 binding energies of H, O and small molecules on Ru, Rh and Ir, derived from measurements, the mean absolute error was 0.33 eV (29% of the mean size) in rev-vdW-DF2, 0.49 (43%) in r²SCAN+rVV10, 0.33 (29%) in optB88-vdW and 0.29 (25%) in RPBE. In rev-vdW-DF2, all of them were too strong. RPBE's error is mostly that of NH₃ and two alkanes, which it binds too weakly or not at all. In rev-vdW-DF2, 7 differences between them of over 0.2 eV (0.61 on average) were 25% off, and 100% had the right sign. So rev-vdW-DF2 missed our pass mark (0.2 eV and 25%, with differences under 50% off and 85% right in sign). Trends between faces are barely tested. No measured case had a halogen, a precursor or a large ligand, or was on Mo or a compound."], "members": [{"member": "C49-TiSi₂(021)", "rev-vdW-DF2": -0.62, "r²SCAN+rVV10": -0.82, "optB88-vdW": -0.58, "RPBE": -0.53}, {"member": "C54-TiSi₂(111)", "rev-vdW-DF2": 0.1, "r²SCAN+rVV10": 0.11, "optB88-vdW": 0.17, "RPBE": 0.0}, {"member": "C54-TiSi₂(131)", "rev-vdW-DF2": -0.51, "r²SCAN+rVV10": -0.5, "optB88-vdW": -0.5, "RPBE": -0.49}, {"member": "CoSi(100)", "rev-vdW-DF2": -0.05, "r²SCAN+rVV10": -0.1, "optB88-vdW": 0.07, "RPBE": 0.03}, {"member": "CoSi₂(110)", "rev-vdW-DF2": 0.2, "r²SCAN+rVV10": 0.13, "optB88-vdW": 0.22, "RPBE": 0.23}, {"member": "CoSi₂(111)", "rev-vdW-DF2": 0.08, "r²SCAN+rVV10": 0.08, "optB88-vdW": 0.08, "RPBE": 0.01}, {"member": "CsCl-type RuSi(110)", "rev-vdW-DF2": 0.32, "r²SCAN+rVV10": 0.37, "optB88-vdW": 0.39, "RPBE": 0.29}, {"member": "HfSi(210)", "rev-vdW-DF2": -0.41, "r²SCAN+rVV10": -0.48, "optB88-vdW": -0.42, "RPBE": -0.55}, {"member": "IrSi(011)", "rev-vdW-DF2": -0.04, "r²SCAN+rVV10": -0.12, "optB88-vdW": 0.06, "RPBE": -0.17}, {"member": "MnP-type RhSi(011)", "rev-vdW-DF2": 0.11, "r²SCAN+rVV10": 0.17, "optB88-vdW": 0.1, "RPBE": -0.07}, {"member": "Mo₃Si(110)", "rev-vdW-DF2": 0.33, "r²SCAN+rVV10": 0.36, "optB88-vdW": 0.39, "RPBE": 0.33}, {"member": "Mo₅Si₃(110)", "rev-vdW-DF2": -0.35, "r²SCAN+rVV10": -0.4, "optB88-vdW": -0.33, "RPBE": -0.44}, {"member": "NbSi₂(10-12)", "rev-vdW-DF2": -0.3, "r²SCAN+rVV10": -0.27, "optB88-vdW": -0.24, "RPBE": -0.43}, {"member": "NiSi(010)", "rev-vdW-DF2": -0.19, "r²SCAN+rVV10": -0.34, "optB88-vdW": -0.18, "RPBE": -0.31}, {"member": "NiSi(111)", "rev-vdW-DF2": -0.25, "r²SCAN+rVV10": -0.31, "optB88-vdW": -0.27, "RPBE": -0.38}, {"member": "NiSi₂(111)", "rev-vdW-DF2": 0.15, "r²SCAN+rVV10": 0.18, "optB88-vdW": 0.19, "RPBE": 0.04}, {"member": "PtSi(011)", "rev-vdW-DF2": -0.21, "r²SCAN+rVV10": -0.3, "optB88-vdW": -0.17, "RPBE": -0.45}, {"member": "ScSi(010)", "rev-vdW-DF2": -0.26, "r²SCAN+rVV10": -0.28, "optB88-vdW": -0.24, "RPBE": -0.46}, {"member": "TaSi₂(10-12)", "rev-vdW-DF2": -0.17, "r²SCAN+rVV10": -0.22, "optB88-vdW": -0.11, "RPBE": -0.23}, {"member": "TiSi(210)", "rev-vdW-DF2": -0.09, "r²SCAN+rVV10": -0.11, "optB88-vdW": -0.1, "RPBE": -0.2}, {"member": "Ti₅Si₃(0001)", "note": "cyclo[CH(SiCl2)CHCHCHCH]* has no spin in r²SCAN+rVV10, which would make the slab a stronger magnet. Its energy includes rev-vdW-DF2's change with spin less the clean slab's, of -0.06 eV. cyclo[CH(SiCl2)CHCHCHCH]* had the program's warning on its electronic state: changed order, unconfirmed state. Cl* has no spin in r²SCAN+rVV10, which would make the slab a stronger magnet. Its energy includes rev-vdW-DF2's change with spin less the clean slab's, of -0.03 eV. Cl* had the program's warning on its electronic state: unconfirmed state. cyclo[CH(SiCl)CHCHCHCH]* has no spin in r²SCAN+rVV10, which would make the slab a stronger magnet. Its energy includes rev-vdW-DF2's change with spin less the clean slab's, of -0.04 eV. cyclo[CH(SiCl)CHCHCHCH]* had the program's warning on its electronic state: changed order, unconfirmed state.", "rev-vdW-DF2": -1.09, "r²SCAN+rVV10": -1.2, "optB88-vdW": -1.06, "RPBE": -0.96}, {"member": "ZrSi₂(021)", "rev-vdW-DF2": -0.63, "r²SCAN+rVV10": -0.67, "optB88-vdW": -0.55, "RPBE": -0.64}, {"member": "hexagonal MoSi₂(10-11)", "rev-vdW-DF2": -0.37, "r²SCAN+rVV10": -0.49, "optB88-vdW": -0.37, "RPBE": -0.34}, {"member": "tetragonal MoSi₂(110)", "rev-vdW-DF2": -0.02, "r²SCAN+rVV10": -0.03, "optB88-vdW": -0.01, "RPBE": -0.09}, {"member": "tetragonal MoSi₂(112)", "note": "cyclo[CH(SiCl2)CHCHCHCH]* moves an atom of the slab by 1.02 Å, so it doesn't simply lie on the face as that was cut. cyclo[CH(SiCl)CHCHCHCH]* moves an atom of the slab by 0.77 Å, so it doesn't simply lie on the face as that was cut.", "rev-vdW-DF2": -0.06, "r²SCAN+rVV10": -0.05, "optB88-vdW": -0.07, "RPBE": -0.25}, {"member": "δ-Ni₂Si(100)", "rev-vdW-DF2": -0.06, "r²SCAN+rVV10": -0.13, "optB88-vdW": 0.07, "RPBE": -0.03}], "agreement": {"margin": 0.05, "all methods but RPBE": {"on_each_member's_sign": {"agree": 21, "disagree": 3, "too_close_to_tell": 2}, "on_each_pair's_order": {"agree": 273, "disagree": 8, "too_close_to_tell": 44}}, "all methods": {"on_each_member's_sign": {"agree": 17, "disagree": 4, "too_close_to_tell": 5}, "on_each_pair's_order": {"agree": 256, "disagree": 17, "too_close_to_tell": 52}}, "r²SCAN+rVV10 against rev-vdW-DF2": {"on_each_member's_sign": {"agree": 22, "disagree": 0, "too_close_to_tell": 4}, "on_each_pair's_order": {"agree": 282, "disagree": 2, "too_close_to_tell": 41}, "mean_difference": -0.0396, "mean_absolute_difference_as_percent_of_the_mean_size": 21.4, "mean_absolute_difference_in_changes_between_members_as_percent_of_their_mean_size": 20.2}, "optB88-vdW against rev-vdW-DF2": {"on_each_member's_sign": {"agree": 22, "disagree": 1, "too_close_to_tell": 3}, "on_each_pair's_order": {"agree": 282, "disagree": 0, "too_close_to_tell": 43}, "mean_difference": 0.0358, "mean_absolute_difference_as_percent_of_the_mean_size": 15.1, "mean_absolute_difference_in_changes_between_members_as_percent_of_their_mean_size": 13.2}, "RPBE against rev-vdW-DF2": {"on_each_member's_sign": {"agree": 18, "disagree": 1, "too_close_to_tell": 7}, "on_each_pair's_order": {"agree": 267, "disagree": 5, "too_close_to_tell": 53}, "mean_difference": -0.0654, "mean_absolute_difference_as_percent_of_the_mean_size": 36.2, "mean_absolute_difference_in_changes_between_members_as_percent_of_their_mean_size": 31.1}}}, {"quantity": "the barrier, as the rise from the reactants to the highest of them, the top and the products, in eV", "methods_and_checks": ["Plane-wave PAW DFT. rev-vdW-DF2 made the structures and vibrations, from starts that learned potentials proposed, and r²SCAN+rVV10, optB88-vdW and RPBE are single points on those structures. optB88-vdW is close kin to rev-vdW-DF2, so their agreement shows little, and RPBE has no dispersion, so it binds large fragments too weakly. A star marks what is adsorbed. Each fragment is alone in its cell on a clean face, where a film that grows is crowded and rough. Energies are electronic, with no zero-point energy unless they say so. Against 15 barriers of small molecules on Ru, Rh, Ir and NiAl, derived from measurements (three are those of functionals that match molecular beams, one of them RPBE), the mean absolute error was 0.41 eV (46% of the mean size) in rev-vdW-DF2, 0.50 (55%) in r²SCAN+rVV10, 0.35 (39%) in optB88-vdW and 0.16 (18%) in RPBE. On average rev-vdW-DF2 put the 7 from the gas 0.56 eV (77%) too low, the 5 splittings on the surface 0.29 eV (31%) too low and the 3 recombinations 0.28 eV (22%) too high. In rev-vdW-DF2, 29 differences between them of over 0.2 eV (0.87 on average) were 58% off, and 86% had the right sign. So rev-vdW-DF2 missed our pass mark (0.2 eV and 25%, with differences under 50% off and 85% right in sign). RPBE met it. Trends between faces are barely tested. No measured case had a halogen, a precursor or a large ligand, or was on Mo or a silicide."], "members": [{"member": "C49-TiSi₂(021)", "rev-vdW-DF2": 0.26, "r²SCAN+rVV10": 0.35, "optB88-vdW": 0.32, "RPBE": 0.39}, {"member": "C54-TiSi₂(111)", "rev-vdW-DF2": 0.15, "r²SCAN+rVV10": 0.21, "optB88-vdW": 0.18, "RPBE": 0.07}, {"member": "C54-TiSi₂(131)", "note": "On a rigid slab the saddle has no imaginary mode, so its lowest one is left out of the rates. ", "rev-vdW-DF2": 0.13, "r²SCAN+rVV10": 0.18, "optB88-vdW": 0.12, "RPBE": 0.11}, {"member": "CoSi(100)", "rev-vdW-DF2": 0.11, "r²SCAN+rVV10": 0.08, "optB88-vdW": 0.29, "RPBE": 0.38}, {"member": "CoSi₂(110)", "rev-vdW-DF2": 0.36, "r²SCAN+rVV10": 0.43, "optB88-vdW": 0.22, "RPBE": 0.26}, {"member": "CoSi₂(111)", "rev-vdW-DF2": 0.36, "r²SCAN+rVV10": 0.44, "optB88-vdW": 0.32, "RPBE": 0.26}, {"member": "CsCl-type RuSi(110)", "rev-vdW-DF2": 0.62, "r²SCAN+rVV10": 0.72, "optB88-vdW": 0.67, "RPBE": 0.69}, {"member": "HfSi(210)", "rev-vdW-DF2": 0.05, "r²SCAN+rVV10": 0.08, "optB88-vdW": 0.04, "RPBE": 0.04}, {"member": "IrSi(011)", "rev-vdW-DF2": 0.4, "r²SCAN+rVV10": 0.42, "optB88-vdW": 0.46, "RPBE": 0.34}, {"member": "MnP-type RhSi(011)", "rev-vdW-DF2": 0.41, "r²SCAN+rVV10": 0.49, "optB88-vdW": 0.42, "RPBE": 0.31}, {"member": "Mo₃Si(110)", "rev-vdW-DF2": 0.49, "r²SCAN+rVV10": 0.59, "optB88-vdW": 0.52, "RPBE": 0.56}, {"member": "Mo₅Si₃(110)", "rev-vdW-DF2": 0.42, "r²SCAN+rVV10": 0.44, "optB88-vdW": 0.44, "RPBE": 0.35}, {"member": "NbSi₂(10-12)", "rev-vdW-DF2": 0.12, "r²SCAN+rVV10": 0.16, "optB88-vdW": 0.13, "RPBE": 0.15}, {"member": "NiSi(010)", "note": "On a rigid slab the saddle has no imaginary mode, so its lowest one is left out of the rates.", "rev-vdW-DF2": 0.32, "r²SCAN+rVV10": 0.39, "optB88-vdW": 0.37, "RPBE": 0.45}, {"member": "NiSi(111)", "rev-vdW-DF2": 0.24, "r²SCAN+rVV10": 0.3, "optB88-vdW": 0.05, "RPBE": 0.0}, {"member": "NiSi₂(111)", "rev-vdW-DF2": 0.89, "r²SCAN+rVV10": 0.98, "optB88-vdW": 0.96, "RPBE": 0.97}, {"member": "PtSi(011)", "rev-vdW-DF2": 0.49, "r²SCAN+rVV10": 0.49, "optB88-vdW": 0.52, "RPBE": 0.27}, {"member": "ScSi(010)", "note": "The saddle's mode hardly changes the reacting Cl–Si distance, so it's mainly another motion, such as a turn, a slide or an approach to the slab. Further bonds part past its top.", "rev-vdW-DF2": 0.44, "r²SCAN+rVV10": 0.51, "optB88-vdW": 0.47, "RPBE": 0.52}, {"member": "TaSi₂(10-12)", "rev-vdW-DF2": 0.32, "r²SCAN+rVV10": 0.34, "optB88-vdW": 0.34, "RPBE": 0.41}, {"member": "TiSi(210)", "rev-vdW-DF2": 0.12, "r²SCAN+rVV10": 0.15, "optB88-vdW": 0.1, "RPBE": 0.09}, {"member": "Ti₅Si₃(0001)", "note": "On the lowest proposed path DFT couldn't converge this step's saddle, so the barrier is only an estimate, which may be too high or too low. cyclo[CH(SiCl2)CHCHCHCH]* has no spin in r²SCAN+rVV10, which would make the slab a stronger magnet. Its energy includes rev-vdW-DF2's change with spin less the clean slab's, of -0.06 eV. cyclo[CH(SiCl2)CHCHCHCH]* had the program's warning on its electronic state: changed order, unconfirmed state. Cl* has no spin in r²SCAN+rVV10, which would make the slab a stronger magnet. Its energy includes rev-vdW-DF2's change with spin less the clean slab's, of -0.03 eV. Cl* had the program's warning on its electronic state: unconfirmed state. cyclo[CH(SiCl)CHCHCHCH]* has no spin in r²SCAN+rVV10, which would make the slab a stronger magnet. Its energy includes rev-vdW-DF2's change with spin less the clean slab's, of -0.04 eV. cyclo[CH(SiCl)CHCHCHCH]* had the program's warning on its electronic state: changed order, unconfirmed state. The top has no spin in r²SCAN+rVV10, which would make the slab a stronger magnet. Its energy includes rev-vdW-DF2's change with spin less the clean slab's, of -0.04 eV. The top had the program's warning on its electronic state: changed order, unconfirmed state. ", "rev-vdW-DF2": 0.0, "r²SCAN+rVV10": 0.0, "optB88-vdW": 0.0, "RPBE": 0.0}, {"member": "ZrSi₂(021)", "r²SCAN+rVV10": 0.99, "optB88-vdW": 0.63, "RPBE": 0.51}, {"member": "hexagonal MoSi₂(10-11)", "rev-vdW-DF2": 0.12, "r²SCAN+rVV10": 0.16, "optB88-vdW": 0.15, "RPBE": 0.17}, {"member": "tetragonal MoSi₂(110)", "rev-vdW-DF2": 0.04, "r²SCAN+rVV10": 0.08, "optB88-vdW": 0.04, "RPBE": 0.07}, {"member": "tetragonal MoSi₂(112)", "note": "cyclo[CH(SiCl2)CHCHCHCH]* moves an atom of the slab by 1.02 Å, so it doesn't simply lie on the face as that was cut. cyclo[CH(SiCl)CHCHCHCH]* moves an atom of the slab by 0.77 Å, so it doesn't simply lie on the face as that was cut. The top moves an atom of the slab by 0.89 Å, so it doesn't simply lie on the face as that was cut.", "rev-vdW-DF2": 0.82, "r²SCAN+rVV10": 0.92, "optB88-vdW": 0.78, "RPBE": 0.86}, {"member": "δ-Ni₂Si(100)", "rev-vdW-DF2": 0.28, "r²SCAN+rVV10": 0.34, "optB88-vdW": 0.27, "RPBE": 0.3}]}]}